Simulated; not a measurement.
{"formula": "AgCdAlTe3", "space_group": "Cm", "property": "quasiparticle band gap", "method": {"name": "G₀W₀ from r²SCAN with the DFT code's correction for the incomplete basis, without phonons or spin–orbit coupling, but for the values that name the coupling", "program": "The DFT code, with the basis correction from", "known_error": "In our tests on 29 compounds of Ag, G₀W₀ from r²SCAN with the basis correction and the self-energy's diagonal alone missed 16 measured band gaps by 0.2 eV on average (by 7% in the median) and by 0.4 at worst, and was too wide in 4 and too narrow in 12. It lay from 0.27 eV below to 0.70 eV above the 13 measured optical gaps, which excitons can lower, and differed from them by 9% in the median. Spin–orbit coupling was included in those tests."}, "notes": ["For the gap with spin–orbit coupling, each band edge is moved as the coupling moves it in r²SCAN.", "Coordinates of k are in the reciprocal axes of the conventional cell."], "caution": "Some of these results are doubtful; see the notes after them.", "structure": {"cell": {"a": 14.828, "b": 4.427, "c": 6.434, "beta": 115.74}, "sites": [["Ag", "2a", 0, 0, 0], ["Cd", "2a", 0.3283, 0, 0.3257], ["Al", "2a", 0.6595, 0, 0.6421], ["Te", "2a", 0.1602, 0, 0.8833], ["Te", "2a", 0.5014, 0, 0.2558], ["Te", "2a", 0.8242, 0, 0.5899]], "relaxed_in": "r²SCAN+rVV10", "starting_structure": "a calculated one, made by putting other elements into a structure from the Materials Project or the Crystallography Open Database and relaxing it with the learned potential PET-OMat"}, "values": {"band_gap_eV": 1.61, "gap_type": "indirect, but nearly direct", "valence_top_at": "zone-boundary point k = (1, 0, 0)", "conduction_bottom_at": "Γ", "least_direct_gap_eV": 1.62, "least_direct_gap_at": "Γ", "numerical_error_eV": 0.25, "quasiparticle_weight_at_valence_top": 0.77, "quasiparticle_weight_at_conduction_bottom": 0.79, "gap_between_the_same_states_in_r²SCAN_eV": 0.95, "gap_between_the_same_states_with_bare_exchange_eV": 6.7, "band_gap_with_spin_orbit_eV": 1.53, "gap_type_with_spin_orbit": "direct, or nearly so", "valence_top_with_spin_orbit_at": "Γ", "least_direct_gap_with_spin_orbit_eV": 1.53}, "ground_state": {"method": "r²SCAN+rVV10", "program": "dft", "energy_above_hull_meV_per_atom": 20, "band_gap_eV": 0.92, "band_gap_with_spin_orbit_eV": 0.85, "magnetic_order": "none"}, "notes_on_the_results": {"notes": ["G₀W₀ starts from r²SCAN without rVV10, whose gap on this structure is 0.95 eV.", "Other k-points, in another valley or along a flat band, lie so near an edge in energy that whether the gap is direct is too close to tell. Taken at face value, the valence band is 0.01 eV lower at Γ than at the zone-boundary point k = (1, 0, 0).", "On 72 k-points, with the screening and the empty bands cut off at 100 eV, G₀W₀'s gap is an unconverged 1.43 eV between the final edge states. Extrapolating the mesh, from 36 and 72 points, changes that by +0.02 eV. The DFT code's own correction for the incomplete basis, taken from two further runs on that finer mesh, one without it and one with it and with the program's own choice of bands and screening cutoff, changes it by +0.16 eV. The numerical error is about ±0.25 eV, mostly from the basis. The basis's share of that error isn't measured for this crystal, but is taken as 40% of the correction, and at least 0.25 eV.", "The compact d levels of Ag converge very slowly with the basis in GW, so where they form a band edge, the gap rests on the DFT code's correction for that basis, and may be off by a few tenths of an eV.", "As is usual, this G₀W₀ takes only the self-energy's diagonal, and linearises the quasiparticle equation. The weights Z are from the runs without the basis correction.", "The DFT code gives the quasiparticle levels and their correction for the basis, and our own scripts extrapolate them in k-points and interpolate them onto a denser mesh of k-points."]}, "run_times": {"this_property": ["G₀W₀@r²SCAN quasiparticle energies with their ground state, 2 runs (6 atoms, 477 bands, 100 eV screening cutoff): 32 s (36 k-points) and 42 s (72 k-points) on 16 vCPUs.", "r²SCAN+rVV10 single point with band energies (6 atoms, 135 k-points, bands at 27 k-points): 5 s on 16 vCPUs (AMD EPYC).", "G₀W₀@r²SCAN quasiparticle energies without the basis correction, with their ground state (6 atoms, 72 k-points, 477 bands, 100 eV screening cutoff): 7.8 min on 4 vCPUs (Intel Xeon).", "G₀W₀@r²SCAN quasiparticle energies with the basis correction, with their ground state (6 atoms, 72 k-points, 291 bands, 100 eV screening cutoff): 6.5 min on 4 vCPUs (Intel Xeon).", "r²SCAN single point, 2 runs (6 atoms): 5 s (48 k-points) and 29 s (192 k-points) on 4 vCPUs.", "r²SCAN single point with band energies (6 atoms, 135 k-points, bands at 164 k-points): 17 s on 16 vCPUs (Intel Xeon).", "r²SCAN single point with band energies (6 atoms, 135 k-points, bands at 21 k-points): 22 s on 4 vCPUs (Intel Xeon Platinum 8488C).", "r²SCAN+SOC single point with band energies (6 atoms, 72 k-points, with a search for the band edges over many further k-points): 3 s on one H100 GPU.", "Together these used 86 vCPU-minutes and 3 s of an H100."]}}